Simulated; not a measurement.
{"material": "a (110) superlattice of perovskite SrTiO₃ and LaScO₃, with 1 and 1 planes of cations in turn, stress-free", "wanted": "its permittivity, soft modes and gap, as a capacitor's dielectric", "series": ["a (110) superlattice of perovskite SrTiO₃ and another oxide, with 1 and 1 planes of cations in turn, stress-free: that oxide changes", "a (hkl) superlattice of perovskite SrTiO₃ and LaScO₃, with 1 and 1 planes of cations in turn, stress-free: the layers' plane changes"], "method": "Plane-wave PAW DFT in VASP 6.6.1 (a patched build, r10), at 0 K and without spin, in a neutral periodic cell, Sr₄La₄Ti₄Sc₄O₂₄. It has a cutoff of 600 eV, mostly the GW potentials, a correction for Pulay stress, and 8 k-points, moved a quarter of a step off Γ. The learned potential PET-MAD searched for distortions from 34 shaken starts, and PBEsol relaxed its lowest 2 minima and went on from the lowest. Each functional relaxed the atoms and the lattice itself, and went on downhill wherever a vibration at Γ was unstable, alone or with a strain, whose stiffness was taken from the learned potential. So only distortions with this cell's period were tried. Force constants are by central differences: along all 117 directions in PBEsol, and along the soft and polar ones (17 in r²SCAN+rVV10 and 18 in the LDA) in the others, with PBEsol's between the rest. Optical permittivities and Born charges are by perturbation theory, which VASP doesn't have for meta-GGAs. So each permittivity that is labelled r²SCAN+rVV10 has that functional's structure and forces, but PBEsol's optical part and Born charges on that structure. For fields of 1 MV/cm, the atoms are relaxed at fixed strain under the field's forces on their zero-field Born charges, with the symmetry that the field leaves. Gaps are on a finer mesh through Γ. A hybrid's is for the r²SCAN+rVV10 structure, as PBEsol's gap there plus the hybrid's change from it on a coarse mesh. The dielectric-dependent hybrid is PBE0 with its share of exact exchange set to 1 over PBEsol's mean optical permittivity there.", "definitions": "Permittivities are relative and at fixed strain, for one domain with classical ions at 0 K, and have no part from moving walls, hopping defects or carriers. a, b and c are the conventional axes of the ideal perovskite structure, as this cell deforms them. Where it shears them, values along a, b and c are along the three perpendicular directions that lie nearest to them. A mean is a third of the trace. A numerical range is for every force constant being 0.1 eV/Å² stiffer or softer, and a permittivity is given as over a value where a direction that carries a dipole is too flat to resolve. The permittivity between two fields is the change in electric displacement over the change in field, each applied to the relaxed cell. An axis's soft mode is the lowest transverse vibration that gives at least a tenth of the ions' permittivity along it, or else the one that gives most. Where several give about a tenth, a slight change in the forces can change which that is. A negative frequency is an imaginary one. A polar distortion is one that allows a polarisation which the ions on their ideal sites wouldn't, and may be only a dopant's off-centring. Shifts are from the nearest ideal sites, less the anions' mean shift. Their polarisation has no part from the electrons, and includes that of the atoms that move around a dopant or vacancy, which isn't ferroelectricity. Space groups hold within 0.012 Å, and coordinations are Hoppe's effective ones. A cell's framework is the bonds of the cations on Ti's sites, up to 1.3 times each one's mean length. The cell counts as its phase while it keeps most of the ideal framework's bonds, gains few others, and keeps roughly its shape, so it may be tilted, distorted, or rebuilt around a dopant.", "known_errors": ["Against measurements, where the first method is judged by marks that were set beforehand. In these checks alone, a cell with any polar distortion counts as having a 1/ε of 0, since none of the measured crystals is ferroelectric.", "1/ε of titanates and KTaO₃ at room temperature, in r²SCAN+rVV10, PBEsol and the LDA: 5 values are off by a mean 46%, 61% and 32%, or with signs −43%, −61% and −12% (mark 20%). That misses. Scored again afterwards, with each polar cell's own permittivity: 5 values are off by a mean 36%, 42% and 32%, or with signs −33%, −41% and −12%.", "1/ε of rutile, titanates and BaZrO₃ under 50 K, in r²SCAN+rVV10, PBEsol and the LDA: 6 values are off by a mean 32%, 49% and 31%, or with signs −27%, −49% and −2.7% (mark 20%). That misses.", "1/ε between undoped oxides or their axes, in r²SCAN+rVV10, PBEsol and the LDA: 20 changes are off by 23%, 24% and 26% of their mean size (mark 50%); the sign is right in 20, 20 and 20 of 20 (mark 80%). That passes. Scored again afterwards, with each polar cell's own permittivity: 20 changes are off by 24%, 26% and 26% of their mean size; the sign is right in 20, 19 and 20 of 20.", "Whether a crystal, alloy or strained film is ferroelectric when cold, in r²SCAN+rVV10, PBEsol and the LDA: it's right in 17, 15 and 17 of 19 (mark 80%). That passes.", "SrTiO₃'s permittivity between ±1 MV/cm at room temperature, from a fit that is probably extrapolated, and which of two directions in rutile a field lowers more, in r²SCAN+rVV10, PBEsol and the LDA: 1 value is off by 39%, 54% and 17%, or with signs 39%, 54% and 17% (mark 30%); the sign is right in 1, 1 and 1 of 1 (mark 100%). That misses.", "Undoped oxides' soft modes at room temperature, in r²SCAN+rVV10, PBEsol and the LDA: 11 values are off by a mean 17%, 27% and 15%, or with signs −14%, −27% and −9% (mark 15%). That misses.", "Undoped oxides' lattice constants at room temperature, in r²SCAN+rVV10, PBEsol and the LDA: 12 values are off by a mean 0.2%, 0.3% and 1.2%, or with signs −0.2%, −0.3% and −1.2% (mark 0.5%). That passes.", "Undoped oxides' optical permittivity, which for the first method is PBEsol's on its structure, in r²SCAN+rVV10, PBEsol and the LDA: 7 values are off by a mean 15%, 16% and 15%, or with signs 15%, 16% and 15% (mark 10%). That misses.", "Undoped oxides' gaps, mostly optical ones, in HSE06, the dielectric-dependent hybrid, r²SCAN+rVV10, PBEsol and the LDA: 18 values are off by a mean 8%, 6%, 29%, 42% and 40%, or with signs −2.6%, 3.0%, −29%, −42% and −40% (mark 10%); 11 changes are off by 38%, 20%, 38%, 48% and 43% of their mean size (mark 50%); the sign is right in 10, 11, 10, 9 and 10 of 11 (mark 80%). That passes.", "No superlattice has a check against measurements.", "Undoped SrTiO₃ is slightly ferroelectric here in r²SCAN+rVV10 and PBEsol, but not in the LDA, so a change that undoes this can raise its permittivity. The real crystal isn't polar even when cold, because of its ions' quantum motion, which is left out here.", "A ferroelectric cell's permittivity is that of one frozen domain. So a dopant or strain that makes it more polar can lower it here, and yet raise it at room temperature, by bringing the Curie point nearer. No such permittivity has a check against measurements.", "A finer k-mesh moved a soft mode's force constant by up to 0.1 eV/Å² in rutile, anatase and SrTiO₃, which is about 3% of a permittivity of 100, and 30% of one of 1,000. Equivalent axes can differ by as much. Four cases were repeated whole on finer meshes, which moved their gaps by under 1%.", "In the first 63 repeats in Quantum ESPRESSO, with other potentials, PBEsol's 1/ε differed by a median 3%. Soft crystals differed more: KTaO₃'s permittivity was about 330 here and 2,500 there, and BaO's 109 and 75.", "The learned potential slightly favours polar forms. Of the first 135 cells that were searched again from another seed, two ended lower, by 1 and 4 meV per formula unit. "], "doubts": ["Some of these results are doubtful; see the notes after them."], "static_permittivity_normal_to_the_layers": {"r²SCAN+rVV10": 53.6, "PBEsol": 56.2, "LDA": 52.2}, "static_permittivity_along_a_b_c": {"r²SCAN+rVV10": [42.8, 41.9, 43.6], "PBEsol": [45.3, 44.4, 43.4], "LDA": [43.1, 40.8, 58.0]}, "mean_static_permittivity": {"r²SCAN+rVV10": 42.8, "PBEsol": 44.4, "LDA": 47.3}, "principal_static_permittivities": {"r²SCAN+rVV10": [31.1, 43.6, 53.6], "PBEsol": [33.5, 43.4, 56.2], "LDA": [31.7, 52.2, 58.0]}, "optical_permittivity_along_a_b_c": {"PBEsol on the r²SCAN+rVV10 structure": [5.47, 5.33, 5.29], "PBEsol": [5.46, 5.32, 5.28], "LDA": [5.5, 5.38, 5.38]}, "normal to the layers": {"static_permittivity's_numerical_range": {"r²SCAN+rVV10": [52.0, 55.3], "PBEsol": [54.5, 58.1], "LDA": [50.7, 53.7]}, "permittivity_between_fields_of_±1_MV_per_cm": {"r²SCAN+rVV10": 53.3, "PBEsol": 55.8, "LDA": 52.2}, "polarisation_gained_in_each_field_uC_per_cm2": {"r²SCAN+rVV10": [4.63, 4.63], "PBEsol": [4.86, 4.86], "LDA": [4.53, 4.53]}, "energy_stored_in_each_field_J_per_cm3": {"r²SCAN+rVV10": [2.3, 2.3], "PBEsol": [2.41, 2.41], "LDA": [2.26, 2.26]}}, "soft_mode_along_a_b_c_per_cm": {"r²SCAN+rVV10": [95, 95, 146], "PBEsol": [147, 93, 141], "LDA": [151, 98, 143]}, "its_share_of_the_ions'_permittivity": {"r²SCAN+rVV10": [0.1, 0.23, 0.38], "PBEsol": [0.3, 0.21, 0.42], "LDA": [0.34, 0.18, 0.47]}, "the_cell's_lowest_and_highest_optical_vibration_per_cm": {"PBEsol": [63, 749]}, "gap_eV": {"r²SCAN+rVV10": 3.49, "PBEsol": 3.05, "LDA": 2.95, "HSE06": 4.7, "dielectric-dependent hybrid": 4.83}, "dielectric-dependent_hybrid's_share_of_exact_exchange": 0.186, "space_group": {"r²SCAN+rVV10": "P2_1, with a polar distortion", "PBEsol": "P2_1, with a polar distortion", "LDA": "P2_1, with a polar distortion"}, "a_b_c_A": {"r²SCAN+rVV10": [3.976, 3.97, 3.975], "PBEsol": [3.964, 3.961, 3.966], "LDA": [3.932, 3.928, 3.921]}, "angles_deg": {"r²SCAN+rVV10": [90.0, 90.0, 90.8], "PBEsol": [90.0, 90.0, 90.6], "LDA": [90.0, 90.0, 90.7]}, "volume_per_formula_unit_A3": {"r²SCAN+rVV10": 62.76, "PBEsol": 62.27, "LDA": 60.55}, "mean_polar_shift_of_Ti_along_a_b_c_A": {"r²SCAN+rVV10": [0.0, 0.0, 0.118], "PBEsol": [0.0, 0.0, 0.123], "LDA": [0.0, 0.0, 0.092]}, "polarisation_of_the_ions'_shifts_by_formal_charges_uC_per_cm2": {"r²SCAN+rVV10": 10.0, "PBEsol": 10.5, "LDA": 8.0}, "mean_angle_at_the_anions_that_join_octahedra_deg": {"r²SCAN+rVV10": 157.8, "PBEsol": 156.6, "LDA": 156.9}, "what_explains_them_in_r²SCAN+rVV10": {"by_element": {"Sr": {"mean_bond_A": 2.675, "shortest_bond_A": 2.5, "coordination": 8.6, "largest_shift_A": 0.13, "mean_PBEsol_born_charge_along_a_b_c_e": [2.56, 2.77, 2.42]}, "La": {"mean_bond_A": 2.584, "shortest_bond_A": 2.365, "coordination": 8.0, "largest_shift_A": 0.13, "mean_PBEsol_born_charge_along_a_b_c_e": [4.31, 4.03, 4.19]}, "Sc": {"mean_bond_A": 2.076, "shortest_bond_A": 2.036, "coordination": 6.0, "largest_shift_A": 0.02, "mean_PBEsol_born_charge_along_a_b_c_e": [4.88, 4.52, 4.25]}, "Ti": {"mean_bond_A": 1.95, "shortest_bond_A": 1.887, "coordination": 5.6, "largest_shift_A": 0.12, "mean_PBEsol_born_charge_along_a_b_c_e": [5.87, 5.66, 5.79]}, "O": {"largest_shift_A": 0.47, "mean_PBEsol_born_charge_along_a_b_c_e": [-2.93, -2.83, -2.77]}}, "framework's_bonds": {"ideal": 48, "lost": 0, "new": 0}, "valence_edge": {"over_the_mean_potential_at_the_oxygen_cores_eV": 121.74, "elements'_shares": {"O": 0.95}}, "conduction_edge": {"over_the_mean_potential_at_the_oxygen_cores_eV": 125.23, "elements'_shares": {"Ti": 0.78, "Sc": 0.1, "O": 0.06}}}, "changes": {"from": "perovskite SrTiO₃, stress-free", "1000 over the mean static permittivity": {"r²SCAN+rVV10": 21.9, "PBEsol": 19.4, "LDA": 19.6, "methods_agree_on_the_sign": "yes"}, "the gap, in eV": {"r²SCAN+rVV10": 1.11, "PBEsol": 0.93, "LDA": 0.97, "HSE06": 1.21, "dielectric-dependent hybrid": 1.41, "methods_agree_on_the_sign": "yes"}}, "a_further_search": "A search three times as long as the first, from another seed, ended no more than 0.5 meV per formula unit lower in PBEsol.", "r²SCAN+rVV10_structure": {"cell_A": [[7.952, -0.053, 0.0], [-0.054, 7.941, 0.0], [0.0, 0.0, 7.951]], "fractional_positions": {"Sr": "0.9852 0.9955 0.0020; 0.0148 0.0045 0.5020; 0.4852 0.4955 0.0020; 0.5148 0.5045 0.5020", "La": "0.9892 0.4897 0.0042; 0.0108 0.5103 0.5042; 0.4892 0.9897 0.0042; 0.5108 0.0103 0.5042", "Sc": "0.2503 0.2503 0.2497; 0.2497 0.2497 0.7497; 0.7503 0.7503 0.2497; 0.7497 0.7497 0.7497", "Ti": "0.2520 0.7483 0.2619; 0.2480 0.7517 0.7619; 0.7520 0.2483 0.2619; 0.7480 0.2517 0.7619", "O": "0.2931 0.2109 0.9990; 0.9900 0.2339 0.2093; 0.2817 0.9912 0.2876; 0.2069 0.2891 0.4990; 0.9891 0.2324 0.7846; 0.2792 0.9909 0.7076; 0.2226 0.7924 0.9942; 0.0109 0.7676 0.2846; 0.2208 0.5091 0.2076; 0.2774 0.7076 0.4942; 0.0100 0.7661 0.7093; 0.2183 0.5088 0.7876; 0.7226 0.2924 0.9942; 0.5109 0.2676 0.2846; 0.7208 0.0091 0.2076; 0.7774 0.2076 0.4942; 0.5100 0.2661 0.7093; 0.7183 0.0088 0.7876; 0.7931 0.7109 0.9990; 0.4900 0.7339 0.2093; 0.7817 0.4912 0.2876; 0.7069 0.7891 0.4990; 0.4891 0.7324 0.7846; 0.7792 0.4909 0.7076"}}, "notes_on_the_results": {"doubts": ["In r²SCAN+rVV10, PBEsol and the LDA the cell is polar, so its permittivity may be a frozen ferroelectric's, and far from that at room temperature."]}, "run_times": ["a search with the learned potential PET-MAD, 4 runs (20 to 40 atoms): 70 to 329 s each on 16 vCPUs (AMD EPYC, Intel Xeon).", "PBEsol relaxation in VASP, 8 runs (40 atoms): 258 to 544 s each on 32 vCPUs (AMD EPYC, Intel Xeon).", "PBEsol forces on displaced atoms in VASP, 4 runs (40 atoms): 1,375 to 3,097 s each on 32 vCPUs (AMD EPYC, Intel Xeon).", "r²SCAN+rVV10 relaxation in VASP (40 atoms): 1,363 s on 32 vCPUs (AMD EPYC).", "PBEsol permittivity and Born charges by perturbation theory in VASP, 2 runs (40 atoms): 2,117 to 3,701 s each on 32 vCPUs (AMD EPYC).", "r²SCAN+rVV10 forces on displaced atoms in VASP, 3 runs (40 atoms): 1,505 to 1,768 s each on 32 vCPUs (AMD EPYC, Intel Xeon).", "r²SCAN+rVV10 relaxation under constant forces in VASP (40 atoms): 1,303 s on 32 vCPUs (AMD EPYC).", "r²SCAN+rVV10 levels on a fine mesh in VASP (40 atoms): 999 s on 32 vCPUs (Intel Xeon).", "PBEsol relaxation under constant forces in VASP (40 atoms): 397 s on 32 vCPUs (Intel Xeon).", "PBEsol levels on a fine mesh in VASP, 2 runs (40 atoms): 482 to 832 s each on 32 vCPUs (AMD EPYC).", "LDA relaxation in VASP (40 atoms): 1,293 s on 32 vCPUs (Intel Xeon).", "LDA forces on displaced atoms in VASP, 2 runs (40 atoms): 329 to 2,283 s each on 32 vCPUs (AMD EPYC).", "LDA permittivity and Born charges by perturbation theory in VASP (40 atoms): 2,804 s on 32 vCPUs (AMD EPYC).", "LDA relaxation under constant forces in VASP (40 atoms): 459 s on 32 vCPUs (AMD EPYC).", "LDA levels on a fine mesh in VASP (40 atoms): 809 s on 32 vCPUs (AMD EPYC).", "HSE06 single point in VASP, 3 runs (20 to 40 atoms): 371 to 1,387 s each on 32 vCPUs (AMD EPYC).", "dielectric-dependent hybrid single point in VASP (40 atoms): 971 s on 32 vCPUs (Intel Xeon).", "PBEsol relaxation in VASP, 4 runs (20 atoms): 125 to 726 s each on 16 vCPUs (AMD EPYC).", "PBEsol forces on displaced atoms in VASP, 4 runs (20 atoms): 819 to 1,289 s each on 16 vCPUs (AMD EPYC).", "r²SCAN+rVV10 relaxation in VASP, 3 runs (20 atoms): 293 to 1,237 s each on 16 vCPUs (AMD EPYC, Intel Xeon).", "PBEsol permittivity and Born charges by perturbation theory in VASP, 2 runs (20 atoms): 1,308 to 2,696 s each on 16 vCPUs (AMD EPYC).", "r²SCAN+rVV10 forces on displaced atoms in VASP, 5 runs (20 atoms): 593 to 1,093 s each on 16 vCPUs (AMD EPYC, Intel Xeon).", "LDA relaxation in VASP, 2 runs (20 atoms): 294 to 856 s each on 16 vCPUs (AMD EPYC).", "LDA forces on displaced atoms in VASP, 3 runs (20 atoms): 135 to 513 s each on 16 vCPUs (AMD EPYC).", "PBEsol levels on a fine mesh in VASP, 2 runs (20 atoms): 169 to 176 s each on 16 vCPUs (AMD EPYC)."]}